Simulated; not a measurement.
{"formula": "In3Cr2Cl9", "space_group": "P6_3/mmc", "property": "phonon spectrum", "method": {"name": "harmonic phonons by finite displacements in r²SCAN+U+rVV10", "program": "Our DFT code for the forces and phonopy 4.13 for the interpolation, with our own scripts for the force constants and sums", "known_error": "In our tests of r²SCAN, 11 of 136 crystals with a measured structure had an imaginary mode, and in 7 crystals whose lowest mode was at 20i to 73i cm⁻¹, VASP's lay within 9 cm⁻¹ of it."}, "notes": ["The force constants are from frozen waves at 6 distinct wavevectors, on a superlattice that is at least 13 Å across.", "Its magnetic state has less symmetry than its space group, as has any distortion that comes with it, which can split modes, and where it makes two kinds of one named point, the softer is listed.", "The LO–TO splitting is from Born charges and ε∞ found by perturbation theory in our DFT code with PBEsol+U, on the crystal as relaxed in PBEsol+U, with a U of 2.8 eV on Cr, so the longitudinal modes and the highest frequency are less sure than the rest.", "The zone's boundary is listed only where a wave doubles the cell.", "The dispersion's lines are in the reciprocal axes of the conventional cell, and run from Γ up to the wave that doubles the primitive cell. A point with * is interpolated, which is least sure for the lowest branches, and can make a real mode imaginary. At ζ = 0 the longitudinal modes have their shift for that direction. A mode with * that lies below the lowest calculated one may be the interpolation's own error. The moments make some equivalent directions unlike. Each line is only one of those, and its indices don't say which.", "A negative frequency is an imaginary one.", "The remaining notes are on the crystal's structure and ground state.", "In our tests on five chlorides and bromides, the gap in r²SCAN with a U was up to 1.5 eV too narrow.", "r²SCAN+U+rVV10 can choose the wrong magnetic order, or give one to a crystal that really has none."], "caution": "Some of these results are doubtful; see the notes after them.", "structure": {"cell": {"a": 6.851, "c": 17.115}, "sites": [["In", "2b", 0, 0, 0.25], ["In", "4f", "1/3", "2/3", 0.0598], ["Cr", "4f", "1/3", "2/3", 0.6604], ["Cl", "6h", 0.5097, 0.0194, 0.25], ["Cl", "12k", 0.1725, 0.345, 0.5864]], "relaxed_in": "r²SCAN+U+rVV10 (U = 1 eV on Cr)", "starting_structure": "a calculated one from the Alexandria database"}, "values": {"has_imaginary_modes": true, "most_imaginary_frequency_cm-1": -22, "most_imaginary_at": "M", "highest_frequency_cm-1": 377, "optical_frequencies_at_gamma_cm-1": [-17, 20, 20, 23, 23, 24, 24, 24, 29, 29, 33, 33, 35, 35, 38, 38, 40, 41, 43, 44, 44, 52, 54, 63, 68, 75, 76, 79, 85, 85, 92, 92, 95, 129, 132, 135, 136, 140, 140, 141, 146, 150, 150, 153, 153, 172, 172, 178, 178, 181, 181, 185, 185, 187, 187, 205, 205, 205, 205, 208, 208, 250, 250, 253, 253, 268, 278, 298, 299, 331, 331, 338, 338, 339, 353, 353, 360, 360, 366, 374, 375], "frequencies_at_zone_boundary_cm-1": {"M": [-22, -15, 13, 13, 29, 30, 30, 34, 35, 38, 43, 44, 44, 44, 46, 47, 49, 52, 56, 62, 62, 63, 63, 65, 68, 70, 77, 77, 82, 85, 91, 92, 96, 96, 98, 111, 126, 132, 132, 133, 133, 135, 136, 141, 148, 148, 162, 165, 171, 173, 175, 176, 179, 184, 186, 188, 193, 195, 199, 199, 205, 206, 208, 208, 250, 253, 260, 264, 265, 268, 292, 292, 330, 330, 336, 336, 336, 350, 353, 356, 360, 362, 365, 377], "L": [-19, -19, 13, 13, 29, 29, 35, 35, 37, 37, 39, 39, 46, 46, 47, 47, 48, 48, 58, 58, 62, 62, 64, 64, 71, 71, 77, 77, 84, 84, 91, 91, 98, 98, 104, 104, 125, 125, 132, 132, 135, 135, 143, 143, 148, 148, 161, 161, 173, 173, 177, 177, 183, 183, 185, 185, 194, 194, 199, 199, 205, 205, 208, 208, 251, 251, 262, 262, 267, 267, 292, 292, 333, 333, 333, 333, 342, 342, 355, 355, 361, 361, 372, 372], "A": [12, 12, 12, 12, 21, 21, 21, 21, 24, 24, 33, 33, 33, 33, 37, 37, 37, 37, 38, 38, 43, 43, 43, 43, 52, 52, 55, 55, 88, 88, 88, 88, 89, 89, 93, 93, 130, 130, 138, 138, 138, 138, 143, 143, 152, 152, 152, 152, 175, 175, 175, 175, 185, 185, 186, 186, 186, 186, 205, 205, 205, 205, 208, 208, 251, 251, 251, 251, 276, 276, 299, 299, 334, 334, 334, 334, 357, 357, 357, 357, 364, 364, 375, 375]}, "dispersion_cm-1": {"(ζ, 0, 0)": {"ζ = 0": [-17, 0, 0, 0, 20, 20, 23, 24, 24, 24, 29, 29, 33, 33, 34, 35, 35, 38, 41, 41, 43, 44, 44, 52, 54, 63, 68, 75, 76, 79, 80, 85, 85, 92, 95, 95, 129, 132, 135, 136, 140, 140, 141, 146, 150, 150, 153, 153, 172, 172, 178, 178, 181, 181, 185, 185, 187, 189, 205, 205, 205, 205, 208, 208, 250, 250, 253, 253, 268, 278, 298, 299, 331, 331, 338, 338, 339, 353, 353, 360, 366, 373, 374, 375], "ζ = 1/4*": [-18, -16, 15, 16, 16, 26, 29, 31, 31, 32, 38, 39, 40, 41, 41, 43, 45, 47, 48, 52, 54, 54, 56, 61, 62, 64, 69, 75, 76, 81, 85, 88, 90, 94, 97, 103, 130, 132, 133, 135, 135, 137, 138, 141, 149, 151, 156, 161, 172, 175, 176, 177, 179, 185, 185, 187, 190, 193, 203, 203, 205, 205, 206, 207, 250, 253, 255, 258, 266, 273, 295, 296, 331, 331, 336, 337, 338, 353, 356, 358, 359, 366, 368, 376], "ζ = 1/2": [-22, -15, 13, 13, 29, 30, 30, 34, 35, 38, 43, 44, 44, 44, 46, 47, 49, 52, 56, 62, 62, 63, 63, 65, 68, 70, 77, 77, 82, 85, 91, 92, 96, 96, 98, 111, 126, 132, 132, 133, 133, 135, 136, 141, 148, 148, 162, 165, 171, 173, 175, 176, 179, 184, 186, 188, 193, 195, 199, 199, 205, 206, 208, 208, 250, 253, 260, 264, 265, 268, 292, 292, 330, 330, 336, 336, 336, 350, 353, 356, 360, 362, 365, 377]}, "(ζ, ζ, 0)": {"ζ = 0": [-17, 0, 0, 0, 20, 20, 23, 24, 24, 24, 29, 29, 33, 33, 34, 35, 35, 38, 41, 41, 43, 44, 44, 52, 54, 63, 68, 75, 76, 79, 80, 85, 85, 92, 95, 95, 129, 132, 135, 136, 140, 140, 141, 146, 150, 150, 153, 153, 172, 172, 178, 178, 181, 181, 185, 185, 187, 189, 205, 205, 205, 205, 208, 208, 250, 250, 253, 253, 268, 278, 298, 299, 331, 331, 338, 338, 339, 353, 353, 360, 366, 373, 374, 375], "ζ = 1/3*": [-23, -18, 21, 22, 28, 30, 32, 32, 42, 42, 42, 43, 48, 48, 52, 52, 54, 62, 62, 63, 63, 64, 65, 66, 70, 71, 75, 76, 76, 77, 91, 94, 94, 95, 95, 110, 127, 127, 130, 133, 133, 139, 139, 139, 154, 155, 160, 160, 172, 173, 174, 180, 182, 182, 188, 188, 192, 195, 197, 197, 205, 206, 208, 208, 252, 256, 260, 260, 266, 266, 290, 290, 330, 330, 335, 335, 336, 348, 358, 358, 360, 362, 362, 371], "ζ = 1/2": [-22, -15, 13, 13, 29, 30, 30, 34, 35, 38, 43, 44, 44, 44, 46, 47, 49, 52, 56, 62, 62, 63, 63, 65, 68, 70, 77, 77, 82, 85, 91, 92, 96, 96, 98, 111, 126, 132, 132, 133, 133, 135, 136, 141, 148, 148, 162, 165, 171, 173, 175, 176, 179, 184, 186, 188, 193, 195, 199, 199, 205, 206, 208, 208, 250, 253, 260, 264, 265, 268, 292, 292, 330, 330, 336, 336, 336, 350, 353, 356, 360, 362, 365, 377]}, "(0, 0, ζ)": {"ζ = 0": [0, 0, 0, 20, 20, 23, 23, 24, 24, 24, 28, 29, 29, 33, 33, 35, 35, 38, 38, 41, 41, 43, 44, 44, 52, 54, 63, 68, 75, 79, 85, 85, 92, 92, 95, 99, 129, 132, 135, 136, 140, 140, 141, 146, 150, 150, 153, 153, 172, 172, 178, 178, 181, 185, 185, 187, 187, 189, 205, 205, 205, 205, 208, 208, 250, 250, 253, 253, 274, 278, 298, 299, 331, 331, 338, 339, 353, 353, 360, 360, 360, 366, 374, 375], "ζ = 1/4*": [5, 5, 17, 18, 18, 21, 21, 22, 22, 24, 29, 31, 31, 33, 33, 35, 35, 38, 38, 41, 42, 44, 44, 46, 49, 54, 59, 59, 83, 84, 86, 86, 91, 91, 93, 98, 129, 131, 136, 136, 140, 140, 142, 145, 151, 151, 153, 153, 173, 173, 177, 177, 182, 186, 186, 187, 187, 188, 205, 205, 205, 205, 208, 208, 250, 250, 252, 252, 275, 277, 298, 299, 332, 332, 337, 337, 354, 355, 359, 360, 362, 366, 374, 375], "ζ = 1/2": [12, 12, 12, 12, 21, 21, 21, 21, 24, 24, 33, 33, 33, 33, 37, 37, 37, 37, 38, 38, 43, 43, 43, 43, 52, 52, 55, 55, 88, 88, 88, 88, 89, 89, 93, 93, 130, 130, 138, 138, 138, 138, 143, 143, 152, 152, 152, 152, 175, 175, 175, 175, 185, 185, 186, 186, 186, 186, 205, 205, 205, 205, 208, 208, 251, 251, 251, 251, 276, 276, 299, 299, 334, 334, 334, 334, 357, 357, 357, 357, 364, 364, 375, 375]}}, "density_of_states": {"bin_width_cm-1": 20, "percent_of_modes": [3, 9, 12, 9, 8, 1, 8, 6, 6, 8, 6, 0, 4, 3, 2, 0, 6, 4, 5], "percent_imaginary": 2.3}, "mean_frequency_cm-1": null, "zero_point_energy_meV_per_atom": null, "vibrational_entropy_J_per_K_mol_atoms": null, "isochoric_heat_capacity_J_per_K_mol_atoms": null}, "ground_state": {"method": "r²SCAN+U+rVV10", "program": "our DFT code", "energy_above_hull_meV_per_atom": 14, "magnetic_order": "antiferromagnetic"}, "notes_on_the_results": {"notes": ["There are imaginary modes at 5 of the 6 wavevectors that were calculated. The lowest calculated mode is 22i cm⁻¹ at M. It has 98% of its kinetic energy on In, and moves the atoms mostly along c. In moves furthest. So the crystal would probably distort at 0 K, unless zero-point motion prevents it. Heat can make such a structure stable, which harmonic phonons can't show.", "The optical frequencies at Γ are without the shift of the longitudinal modes, which takes none above the highest.", "The sums over the modes don't count as values, since they need every mode to be real. With every imaginary mode, which is 2.3% of all, taken as a real one of the same size, the sums over the zone give a mean frequency of 155 cm⁻¹, a zero-point energy of 28.9 meV per atom, and at 298 K an entropy of 40.8 and a heat capacity of 23.4 J/(K·mol of atoms). The lowest gap in the spectrum runs from 111 to 124 cm⁻¹.", "The forces are those of its calculated antiferromagnetic order at 0 K."]}, "run_times": {"this_property": ["Our DFT code, r²SCAN+U+rVV10 single point, 110 runs (spin-polarised): from 47 s (56 atoms, 32 k-points) to 10 min (112 atoms, 16 k-points) on 16 vCPUs, summing to 8.0 h.", "Our DFT code, PBEsol+U single point (56 atoms, 8 k-points, spin-polarised): 10 s on 16 vCPUs (AMD EPYC).", "Our DFT code, PBEsol+U relaxation, 2 runs (56 atoms, spin-polarised): 23 s (8 k-points, 6 steps) and 65 s (36 k-points, 2 steps) on 16 vCPUs.", "Our DFT code, PBEsol+U single point with band energies, 2 runs (56 atoms, 36 k-points, spin-polarised): 33 s (bands at 16 k-points) and 2.0 min (bands at 27 k-points) on 16 vCPUs.", "Our DFT code, PBEsol+U DFPT permittivity and Born charges with their ground state (56 atoms, 12 k-points, further k-points of its own for the field's response, spin-polarised): 2.9 min on 16 vCPUs (Intel Xeon).", "phonopy, phonon spectrum and thermal properties from given force constants (28 atoms): 7 s on 4 vCPUs (AMD EPYC).", "phonopy, phonon density of states from given force constants (28 atoms): 2 s on 4 vCPUs (AMD EPYC).", "phonopy, phonon dispersion from given force constants (28 atoms): 2 s on 4 vCPUs (AMD EPYC).", "Together these used 131 vCPU-hours."]}}